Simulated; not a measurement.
{"formula": "CaSe", "space_group": "Fm-3m", "property": "the optical frequencies, with the atoms that move in each", "method": {"name": "lattice dynamics at Γ, starting from the crystal as relaxed in BLYP", "program": "our DFT code", "run_in": "BLYP", "as_run": ["Our DFT code calculated the vibrations at Γ by perturbation theory in BLYP, for the relaxed crystal."], "in_general": "The harmonic frequencies at the zone centre of the primitive cell are calculated in the ground state's own method and magnetic order, for a metal or an insulator. They leave out the longitudinal shift, anharmonicity and the rest of the zone, so they can't show that a crystal is stable. Against 15 or more crystals' measurements, r²SCAN's and HSE06's highest frequency was typically 2 or 3% off, more if soft. Our DFT code gives the force constants, or VASP the forces on displaced atoms, from which our own scripts take them. The scripts impose the crystal's symmetry and the acoustic sum rule, and find the modes."}, "notes": ["Our DFT code calculated the vibrations at Γ by perturbation theory in BLYP, for the relaxed crystal."], "values": {"lowest_optical_vibration_at_Γ_in_cm⁻¹": 154, "highest_vibration_at_Γ_without_the_longitudinal_shift_in_cm⁻¹": 154}, "structure": {"cell": {"a": 6.04}, "sites": [["Ca", "4a", 0, 0, 0], ["Se", "4b", 0.5, 0.5, 0.5]], "relaxed_in": "BLYP", "starting_structure": "a measured one from the Crystallography Open Database"}, "notes_on_the_results": {"notes": ["Optical vibrations at Γ in cm⁻¹: 154 (×3). Its kinetic energy is 66% Ca and 34% Se. In a polar crystal these are the transverse frequencies.", "Each element's frequency in cm⁻¹, if one of its atoms moved in every primitive cell, all in step, with the other atoms held, as a root mean square over sites and directions: Ca 126 and Se 90. The root mean square of all the frequencies at Γ, with the three acoustic ones as zero, is 109 cm⁻¹."]}, "run_times": {"this_calculation": ["Our DFT code, BLYP DFPT Γ-point phonons with their ground state (2 atoms, 6×6×6 k-mesh): 3 s on 4 vCPUs (Intel Xeon)."]}}